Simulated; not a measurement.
{"formula": "Cu5AgAu2", "space_group": "Pbam", "property": "optical response and colour of a metal", "method": {"name": "r²SCAN", "program": "dft", "known_error": "In our tests on 21 metals, its reflectance near 633 nm missed the measured one by 4 percentage points in the median, but by 19 to 28 in copper, TiN and AuAl₂, and in an earlier test by 38 in VN."}, "notes": ["The spectrum is that of independent particles, without local fields or spin–orbit coupling. The free electrons' damping isn't calculated, but taken as 0.1 eV. The transitions between bands are smeared by 0.1 eV, and their lifetimes, which would smooth peaks and dips, are left out.", "A reflectance is a flat surface's at normal incidence, and the colour is that of its mirror reflection in daylight. They and ε are means over polarisations. The film is free-standing and has that mean ε, and the sunlight is AM1.5G. The sphere is far smaller than the wavelength, and a value for a range is a mean over photon energy. The dip is the lowest clear local minimum from 390 to 750 nm, and its place is only rough.", "r²SCAN puts the filled d bands of Cu and Au too high, so any transitions from them begin too low, in a true metal by some tenths of an eV.", "The lowest plasmon is taken as the first energy at which ε₁ rises through zero with an ε₂ under 2, or under 5 if that zero is sharp."], "values": {"unscreened_plasma_energy_of_free_electrons_eV": 7.53, "least_unscreened_plasma_energy_over_polarisations_eV": 7.39, "polarisation_of_plasmon_and_onset": "none, as they are those of the mean ε", "lowest_plasmon_eV": null, "interband_onset_eV": null, "reflectance_percent": {"450 nm": 53, "550 nm": 64, "633 nm": 72, "650 nm": 75}, "permittivity_at_633_nm": {"ε1": -10, "ε2": 7.3}, "dip_in_reflectance": {"wavelength_nm": 400, "reflectance_percent": 43}, "interband_ε2": {"0.5 eV": 68, "0.75 eV": 31, "1 eV": 12, "1.25 eV": 5.1, "1.5 eV": 2.6, "2 eV": 6.9, "3 eV": 7.0, "5 eV": 4.8}, "plasmonic_quality_−ε1/ε2_at_633_nm": 1.4, "colour_CIELAB": {"L*": 84, "a*": 1, "b*": 11, "C*": 11}, "sunlight_absorbed_by_an_opaque_piece_percent": 21, "daylight_through_a_10_nm_film_percent": 42, "width_of_hyperbolic_range_eV": 0.0, "absorption_of_a_small_sphere_in_water_um2_per_um3": {"400 to 700 nm": 29, "700 to 1350 nm": 1.2}, "mean_interband_ε2_from_800_to_2500_nm": 19}, "structure": {"cell": {"a": 5.348, "b": 10.667, "c": 3.858}, "sites": [["Cu", "2a", 0, 0, 0], ["Cu", "4g", 0.0258, 0.2441, 0], ["Cu", "4h", 0.2394, 0.6252, 0.5], ["Ag", "2c", 0, 0.5, 0], ["Au", "4h", 0.2288, 0.8692, 0.5]], "relaxed_in": "r²SCAN", "starting_structure": "a calculated one from the Alexandria database"}, "ground_state": {"method": "r²SCAN", "program": "dft", "energy_above_hull_meV_per_atom": 37, "magnetic_order": "none"}, "notes_on_the_results": {"notes": ["The free electrons' plasma energy is 7.53 eV (7.4 along a, 7.6 along b and 7.6 along c). The mean ε₁ first rises through zero at 8.33 eV, but with an ε₂ of 2.6 that is too damped to count as a plasmon. With such a loss a zero counts only if its width is under a fifth of its energy, and this one's width is more than that energy. The mean ε has no plasmon up to 21 eV.", "Up to 8 eV, the mean ε₂ of the transitions between bands has a local peak of 8.9 at 3.3 eV. It is already over 1 at 0.3 eV, the lowest energy that is looked at, so no onset is given.", "Between 0.5 and 5 eV, a small sphere of it in water absorbs with its most prominent peak at 2.92 eV, where its cross-section for each volume is 45 μm² per μm³ and ε is −2.6 + 6.6i for the polarisation that absorbs most. By 5 eV that cross-section has risen further, to 88. The sphere's plasmon needs ε₁ near −3.5 and a small ε₂."]}, "run_times": {"this_property": ["r²SCAN single point with independent-particle optics (16 atoms, 288 k-points, 144-point k-mesh for the optics, 223 bands, k·p interpolation between the k-points): 6.7 min on 4 vCPUs (Intel Xeon)."]}}